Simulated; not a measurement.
{"material": "amorphous SiO₂/largely crystalline HfO₂ with an oxide layer of 50% B and 50% Ca", "family": "dipole layers between amorphous silica and largely crystalline hafnia", "design": {"dopant": "Ca", "codopant": "B", "share": 50}, "added_cations_1e14_per_cm2": {"B": 3.63, "Ca": 3.63}, "method": "Learned potentials made this structure. NEP89 quenched the two films, and PET-MAD relaxed them, and then, with every mass set to 25 u, melted the middle of the stack at 5000 K, held it at 3200 K for 4.5 ps, cooled it to 1400 K in 9 ps and then to 100 K, and relaxed it. r²SCAN at 500 eV (PAW, Γ point, dipole correction) then relaxed it for up to 12 steps, towards 0.12 eV/Å. Atoms tagged 0 stayed where the potentials put them, and those tagged 2 moved as one body. The undoped stacks' and crystalline oxides' values were calculated beforehand in the DFT code, with the same PAW files. A threshold shift is the vacuum step of a blank, which is the same stack with a layer of HfO₂, less this stack's.", "check_against_measurements": "This method missed its check: for six elements, differences between mean shifts were 0.32 V off, where 0.25 was allowed and predicting no change gives 0.44. That supports a large change's direction, and not its size. The other quantities are unchecked. No measured shift was compared for B. No measured shift was compared for Ca.", "limits": "There is no silicon channel, gate metal or fixed charge, and the layer was put at the interface by hand. The potentials have no explicit long-range electrostatics. PET-MAD's energies favour large dipoles more than r²SCAN's do, so it probably exaggerates differences between layers. The slab's free faces can set its gap. The melt's height is fixed by an assumed volume for each oxide, which the added thickness mostly repeats.", "note": "This is one small glass. Its step scatters from glass to glass by 0.6 to 1.2 V, depending on the layer, so only the mean of many is a prediction. A state's shares are as the DFT code divides it among the atoms, and another division would give other shares.", "zero_of_the_shifts": "The blank only adds HfO₂ to HfO₂, which should shift nothing, yet its vacuum step lies 0.26 ± 0.05 V from that of the stack with no layer, for an unknown cause. So the zero of these shifts is unsure by about that much, and those from the blank were mostly more negative than the measured ones.", "threshold_shift_of_all_cells_V": {"mean": -0.657, "standard_error": 0.076, "cells": 128, "mean_from_the_stack_with_no_layer": -0.392}, "r2SCAN": {"vacuum_step_hafnia_less_silica_eV": -0.668, "slab_gap_eV": 3.846, "highest_filled_state_shares": {"O": 0.93, "Si": 0.0, "Hf": 0.02, "B": 0.02, "Ca": 0.03}, "lowest_empty_state_shares": {"O": 0.42, "Si": 0.0, "Hf": 0.57, "B": 0.0, "Ca": 0.01}, "threshold_shift_V": -0.925, "largest_force_left_eV_per_angstrom": 0.083, "dopants": {"B": {"effective_coordination_number": 2.94, "oxygen_bond_angstrom": 1.371, "share_of_its_oxygens_on_Si": 0.08, "share_of_its_oxygens_on_Hf": 0.83}, "Ca": {"effective_coordination_number": 4.51, "oxygen_bond_angstrom": 2.288, "share_of_its_oxygens_on_Si": 0.18, "share_of_its_oxygens_on_Hf": 0.76}}, "Si_O_Si_bridges": 47, "oxygens_on_one_Si": 2, "O_O_bonds": 0}, "structure_from_the_learned_potentials": {"cell_angstrom": [10.5, 10.5, 29.0], "elements": "O O O Si O O Si O O Si Si Si O O Si Si O Si O Si O Si Si Si O O Si O Si O O O Si Si O O Si O O Si O O Si O O O O O O O O O O Si O Si Si O O Si O O O O O O O O Si O O O O O O O Hf Hf Hf Hf Hf Hf O Hf O Hf O O O O Hf O Hf O O O Hf O O Hf O O O O O O Hf Hf O O O O Hf Hf O O O O O O O O O O Hf O O O O O Hf Hf Hf Hf O Hf O Hf O O O O O Hf B O Ca O O O O B O B Ca B Ca Ca O O O O", "tags": "100100001000001110111101111100100010100001000010111100110001100001110101211222212111111212221122221122111111212121212111212221212211222212121221111111111111111111", "positions_angstrom": [[1.128, 10.058, 12.94], [1.394, 6.51, 7.644], [8.62, 4.161, 5.387], [0.622, 6.455, 11.115], [8.257, 10.079, 8.927], [5.277, 7.773, 5.859], [3.845, 8.242, 6.427], [9.301, 0.424, 6.825], [4.98, 8.314, 10.422], [4.896, 7.31, 9.137], [1.675, 0.043, 9.013], [8.517, 4.153, 8.515], [9.757, 8.275, 7.558], [2.667, 0.768, 7.976], [8.427, 10.128, 10.512], [7.074, 2.362, 11.484], [6.136, 2.146, 12.801], [6.628, 7.547, 6.713], [4.42, 5.889, 9.789], [2.529, 10.442, 12.116], [3.959, 2.052, 10.017], [7.656, 8.037, 12.365], [4.367, 3.67, 6.43], [4.735, 8.179, 12.041], [9.949, 9.852, 11.011], [10.097, 5.256, 11.6], [8.486, 5.134, 11.351], [0.641, 7.671, 12.162], [2.022, 5.938, 6.262], [6.277, 7.185, 8.28], [7.627, 8.785, 10.945], [3.202, 4.806, 6.295], [3.911, 0.792, 6.965], [8.727, 9.536, 7.476], [6.391, 2.645, 10.007], [3.847, 7.892, 8.031], [10.415, 9.101, 12.379], [3.892, 2.138, 6.007], [4.679, 3.568, 8.019], [0.535, 7.675, 8.365], [0.061, 2.708, 6.556], [7.963, 3.708, 11.929], [7.195, 4.681, 6.057], [7.486, 8.92, 6.645], [1.434, 8.998, 8.609], [0.747, 5.16, 5.545], [1.14, 2.658, 15.261], [3.81, 9.864, 6.184], [0.012, 7.026, 9.745], [7.924, 0.997, 11.228], [6.139, 8.27, 12.909], [3.063, 1.453, 12.452], [7.202, 4.192, 7.595], [10.064, 4.243, 6.207], [7.847, 6.382, 12.207], [3.658, 5.565, 11.204], [5.148, 2.332, 8.948], [7.341, 6.294, 5.996], [0.371, 0.977, 8.811], [3.061, 2.634, 11.228], [2.21, 10.428, 10.53], [2.702, 7.331, 5.672], [9.688, 4.899, 7.658], [8.979, 2.593, 8.632], [5.714, 4.137, 5.579], [2.073, 5.826, 10.991], [1.553, 2.979, 10.985], [8.2, 5.081, 9.789], [9.943, 1.676, 7.68], [4.184, 6.662, 12.289], [5.21, 1.019, 7.961], [3.673, 9.327, 12.475], [10.003, 0.863, 23.613], [9.88, 9.944, 20.044], [9.943, 4.656, 19.88], [1.254, 3.256, 21.597], [3.006, 4.674, 22.078], [1.253, 2.011, 23.185], [8.259, 7.256, 23.188], [8.55, 5.597, 18.373], [6.505, 4.675, 22.078], [7.988, 2.711, 19.56], [6.051, 2.058, 19.635], [9.767, 0.609, 17.864], [2.402, 7.145, 19.524], [1.457, 2.379, 19.458], [5.267, 0.39, 17.363], [8.265, 8.505, 21.605], [3.312, 9.705, 20.003], [1.255, 5.784, 21.798], [10.006, 9.92, 22.091], [1.257, 8.506, 21.605], [1.034, 4.626, 16.032], [9.932, 7.15, 19.31], [10.009, 8.552, 23.567], [3.005, 8.554, 23.561], [8.255, 2.009, 23.183], [3.003, 3.306, 23.553], [9.871, 1.246, 16.026], [8.48, 8.614, 19.427], [10.004, 3.305, 23.558], [4.754, 0.536, 21.794], [4.882, 5.997, 18.702], [3.499, 1.992, 19.407], [6.492, 9.755, 19.979], [4.456, 6.37, 15.977], [4.246, 7.618, 19.698], [5.99, 6.939, 17.065], [4.756, 5.788, 21.79], [9.888, 2.029, 19.444], [6.502, 3.305, 23.549], [7.884, 3.701, 17.806], [3.003, 9.922, 22.087], [4.867, 0.426, 19.418], [3.01, 6.111, 23.606], [7.241, 7.13, 18.778], [8.257, 0.532, 21.799], [2.853, 4.52, 19.964], [7.57, 5.93, 16.494], [6.684, 4.478, 19.982], [3.004, 0.866, 23.609], [5.246, 1.668, 15.04], [1.252, 0.534, 21.8], [4.752, 3.262, 21.594], [6.504, 9.923, 22.086], [2.263, 6.073, 17.026], [6.506, 6.112, 23.605], [4.993, 3.285, 17.426], [8.26, 3.256, 21.597], [8.257, 5.785, 21.794], [6.532, 2.242, 16.773], [4.77, 3.83, 19.37], [4.753, 2.011, 23.179], [4.758, 7.258, 23.184], [10.005, 6.11, 23.61], [10.006, 4.671, 22.082], [4.729, 8.702, 18.063], [1.256, 7.257, 23.189], [10.252, 5.539, 17.344], [6.507, 8.554, 23.558], [1.295, 0.721, 18.309], [4.756, 8.51, 21.602], [6.502, 0.865, 23.607], [1.114, 5.628, 18.996], [5.453, 9.521, 17.153], [8.974, 8.682, 13.138], [3.309, 2.315, 16.068], [7.006, 3.063, 14.928], [7.814, 1.227, 18.001], [1.399, 3.676, 17.998], [3.859, 4.04, 11.714], [3.327, 5.682, 16.198], [9.579, 2.599, 14.086], [6.108, 2.297, 14.186], [0.682, 3.537, 12.923], [10.316, 2.122, 15.093], [1.229, 9.032, 19.251], [8.427, 4.752, 14.657], [6.256, 8.856, 16.338], [3.035, 4.518, 15.502], [9.195, 9.254, 17.693], [0.089, 5.192, 14.473]]}, "structure_after_r2SCAN": {"cell_angstrom": [10.5, 10.5, 29.0], "elements": "O O O Si O O Si O O Si Si Si O O Si Si O Si O Si O Si Si Si O O Si O Si O O O Si Si O O Si O O Si O O Si O O O O O O O O O O Si O Si Si O O Si O O O O O O O O Si O O O O O O O Hf Hf Hf Hf Hf Hf O Hf O Hf O O O O Hf O Hf O O O Hf O O Hf O O O O O O Hf Hf O O O O Hf Hf O O O O O O O O O O Hf O O O O O Hf Hf Hf Hf O Hf O Hf O O O O O Hf B O Ca O O O O B O B Ca B Ca Ca O O O O", "tags": "100100001000001110111101111100100010100001000010111100110001100001110101211222212111111212221122221122111111212121212111212221212211222212121221111111111111111111", "positions_angstrom": [[1.154, 9.969, 12.918], [1.394, 6.51, 7.644], [8.62, 4.161, 5.387], [0.618, 6.372, 11.078], [8.257, 10.079, 8.927], [5.277, 7.773, 5.859], [3.845, 8.242, 6.427], [9.301, 0.424, 6.825], [4.984, 8.313, 10.417], [4.896, 7.31, 9.137], [1.675, 0.043, 9.013], [8.517, 4.153, 8.515], [9.757, 8.275, 7.558], [2.667, 0.768, 7.976], [8.487, 10.074, 10.5], [7.106, 2.272, 11.363], [6.044, 1.885, 12.509], [6.628, 7.547, 6.713], [4.443, 5.881, 9.781], [2.54, 10.389, 12.093], [4.02, 2.027, 10.072], [7.663, 7.999, 12.369], [4.367, 3.67, 6.43], [4.743, 8.148, 12.033], [10.0, 9.748, 10.996], [10.088, 5.16, 11.472], [8.47, 5.107, 11.336], [0.64, 7.551, 12.176], [2.022, 5.938, 6.262], [6.277, 7.185, 8.28], [7.638, 8.782, 10.962], [3.202, 4.806, 6.295], [3.911, 0.792, 6.965], [8.727, 9.536, 7.476], [6.457, 2.623, 9.904], [3.847, 7.892, 8.031], [10.432, 8.994, 12.38], [3.892, 2.138, 6.007], [4.679, 3.568, 8.019], [0.535, 7.675, 8.365], [0.061, 2.708, 6.556], [7.967, 3.635, 11.906], [7.195, 4.681, 6.057], [7.486, 8.92, 6.645], [1.434, 8.998, 8.609], [0.747, 5.16, 5.545], [0.809, 1.913, 14.764], [3.81, 9.864, 6.184], [0.004, 7.028, 9.74], [8.092, 1.013, 11.125], [6.142, 8.224, 12.888], [3.041, 1.41, 12.495], [7.202, 4.192, 7.595], [10.064, 4.243, 6.207], [7.833, 6.356, 12.148], [3.645, 5.546, 11.176], [5.148, 2.332, 8.948], [7.341, 6.294, 5.996], [0.371, 0.977, 8.811], [3.083, 2.62, 11.256], [2.234, 10.422, 10.517], [2.702, 7.331, 5.672], [9.688, 4.899, 7.658], [8.979, 2.593, 8.632], [5.714, 4.137, 5.579], [2.077, 5.79, 10.871], [1.581, 2.876, 10.913], [8.134, 5.052, 9.783], [9.943, 1.676, 7.68], [4.139, 6.653, 12.263], [5.21, 1.019, 7.961], [3.692, 9.306, 12.471], [9.61, 0.076, 23.159], [9.485, 9.171, 19.586], [9.547, 3.87, 19.44], [0.86, 2.47, 21.143], [2.613, 3.887, 21.624], [0.86, 1.224, 22.731], [7.866, 6.469, 22.734], [8.166, 4.903, 18.002], [6.112, 3.888, 21.623], [7.659, 1.964, 19.103], [5.679, 1.327, 18.944], [9.432, -0.201, 17.417], [2.008, 6.349, 19.065], [1.086, 1.572, 19.022], [4.848, -0.37, 16.909], [7.872, 7.718, 21.151], [2.915, 8.908, 19.549], [0.862, 4.997, 21.344], [9.613, 9.133, 21.637], [0.864, 7.719, 21.15], [0.71, 3.822, 15.622], [9.498, 6.378, 18.844], [9.616, 7.765, 23.113], [2.612, 7.767, 23.107], [7.862, 1.222, 22.729], [2.61, 2.52, 23.099], [9.734, 0.302, 15.554], [8.037, 7.896, 18.978], [9.611, 2.518, 23.104], [4.361, -0.251, 21.34], [4.463, 5.229, 18.248], [3.125, 1.22, 19.032], [6.114, 9.042, 19.524], [4.094, 5.649, 15.52], [3.838, 6.841, 19.266], [5.577, 6.226, 16.674], [4.364, 5.001, 21.336], [9.53, 1.248, 18.992], [6.109, 2.518, 23.095], [7.517, 2.983, 17.388], [2.61, 9.135, 21.633], [4.443, -0.332, 18.964], [2.617, 5.324, 23.152], [6.793, 6.393, 18.427], [7.864, -0.255, 21.344], [2.44, 3.743, 19.503], [7.211, 5.308, 16.16], [6.281, 3.709, 19.538], [2.611, 0.079, 23.155], [5.157, 0.893, 14.568], [0.859, -0.253, 21.346], [4.359, 2.475, 21.14], [6.111, 9.136, 21.632], [1.92, 5.268, 16.583], [6.113, 5.325, 23.151], [4.496, 2.549, 16.93], [7.867, 2.47, 21.142], [7.864, 4.998, 21.34], [6.117, 1.495, 16.471], [4.362, 3.082, 18.877], [4.36, 1.225, 22.725], [4.365, 6.471, 22.73], [9.612, 5.323, 23.156], [9.613, 3.884, 21.628], [4.369, 7.946, 17.649], [0.863, 6.47, 22.735], [9.859, 4.714, 16.898], [6.114, 7.767, 23.104], [0.94, -0.106, 17.937], [4.363, 7.723, 21.148], [6.109, 0.078, 23.153], [0.735, 4.812, 18.551], [5.055, 8.775, 16.706], [8.994, 8.616, 13.132], [3.076, 1.633, 15.145], [6.651, 2.556, 14.756], [7.521, 0.476, 17.522], [1.002, 2.874, 17.557], [3.862, 4.03, 11.699], [2.972, 4.945, 15.709], [9.151, 1.798, 13.784], [5.957, 1.761, 13.891], [0.073, 2.919, 12.49], [10.011, 1.297, 14.678], [0.822, 8.217, 18.818], [8.133, 4.124, 14.553], [5.845, 8.113, 15.876], [2.677, 3.824, 14.941], [8.776, 8.472, 17.236], [-0.261, 4.456, 14.095]]}, "run_times": ["melt and quench of 2 cells with the learned potential PET-MAD, 64 runs (162 atoms): 2,116 to 6,489 s each on 4 vCPUs (AMD EPYC, Intel Xeon).", "r²SCAN relaxation, 128 runs (162 atoms): 113 to 1,052 s each on 16 vCPUs (AMD EPYC, Intel Xeon).", "HSE06 single point, 4 runs (162 atoms): 430 to 796 s each on 16 vCPUs (AMD EPYC, Intel Xeon)."]}